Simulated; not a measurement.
{"formula": "C11H15Cl2NO6", "space_group": "P-1", "property": "refractive index and optical absorption", "method": {"name": "r²SCAN+rVV10 by independent particles, moved to HSE06's gap, without excitons, local fields, phonons or spin–orbit coupling", "program": "dft", "known_error": "In our tests on three crystals of molecules or rare-gas atoms the refractive index was 6 to 9% too high, partly because their relaxed cells are denser than the measured ones."}, "notes": ["Local fields, which are strong in a molecule or a molecular ion, would lower the index most along its bonds, and can halve the birefringence, though they hardly changed a carbonate's.", "The onsets rest on HSE06's gap, which is too narrow in such crystals, and leave out excitons, which lower a real edge and so take back much of that error, or reverse it. In our two tests, that gap lay 0.3 and 0.4 eV above the measured edge of absorption.", "Coordinates of k are in the reciprocal axes of the conventional cell."], "caution": "Some of these results are doubtful; see the notes after them.", "structure": {"cell": {"a": 8.997, "b": 9.291, "c": 9.863, "alpha": 109.26, "beta": 106.96, "gamma": 110.44}, "sites": [["C", "2i", 0.0129, 0.1466, 0.2339], ["C", "2i", 0.205, 0.7593, 0.2309], ["C", "2i", 0.2617, 0.672, 0.302], ["C", "2i", 0.296, 0.5809, 0.7245], ["C", "2i", 0.2991, 0.6893, 0.8794], ["C", "2i", 0.3291, 0.9116, 0.2381], ["C", "2i", 0.3907, 0.3297, 0.1094], ["C", "2i", 0.4055, 0.2284, 0.9636], ["C", "2i", 0.4204, 0.1267, 0.609], ["C", "2i", 0.4567, 0.7275, 0.3859], ["C", "2i", 0.4694, 0.0263, 0.6741], ["H", "2i", 0.0149, 0.0232, 0.1947], ["H", "2i", 0.0532, 0.8447, 0.8727], ["H", "2i", 0.0596, 0.848, 0.6943], ["H", "2i", 0.1666, 0.6329, 0.8712], ["H", "2i", 0.2013, 0.4653, 0.3326], ["H", "2i", 0.2126, 0.5855, 0.6225], ["H", "2i", 0.2685, 0.2783, 0.4063], ["H", "2i", 0.2501, 0.4452, 0.6995], ["H", "2i", 0.2576, 0.2643, 0.098], ["H", "2i", 0.3425, 0.8242, 0.9002], ["H", "2i", 0.3202, 0.2256, 0.8572], ["H", "2i", 0.3624, 0.0925, 0.9397], ["H", "2i", 0.4255, 0.4623, 0.1289], ["H", "2i", 0.4864, 0.5787, 0.6447], ["H", "2i", 0.4768, 0.2206, 0.2477], ["O", "2i", 0.1479, 0.5347, 0.2975], ["O", "2i", 0.1915, 0.2911, 0.3233], ["O", "2i", 0.2866, 0.9964, 0.1774], ["O", "2i", 0.3653, 0.8929, 0.668], ["O", "2i", 0.4164, 0.6911, 0.0139], ["O", "2i", 0.4948, 0.6365, 0.4456], ["N", "2i", 0.4817, 0.6557, 0.7439], ["Cl", "2i", 0.0204, 0.3153, 0.8723], ["Cl", "2i", 0.1974, 0.0695, 0.524]], "relaxed_in": "r²SCAN+rVV10", "starting_structure": "a measured one from the Crystallography Open Database"}, "values": {"refractive_index_at_long_wavelengths": 1.78, "electronic_permittivity": 3.19, "refractive_index_at_589_nm": 1.91, "refractive_index_at_589_nm_by_polarisation": {"at 38° from c": 1.67, "at 34° from a": 1.85, "at 22° from b": 2.17}, "birefringence_at_long_wavelengths": 0.395, "birefringence_at_589_nm": 0.496, "abbe_number": null, "onset_of_direct_absorption_at_1_per_μm_eV": 2.38, "onset_above_band_gap_eV": 0.01, "onset_of_direct_absorption_at_10_per_μm_eV": 2.52, "direct_absorption_at_589_nm_per_μm": 0, "efficiency_of_an_ideal_solar_cell_0.5_μm_thick_by_direct_absorption_percent": 7.5}, "ground_state": {"method": "r²SCAN+rVV10", "program": "dft", "energy_above_hull_meV_per_atom": 274, "magnetic_order": "none"}, "notes_on_the_results": {"notes": ["Every transition is moved up by 0.77 eV, which makes the least direct gap 2.37 eV, as in HSE06. That is also its band gap.", "The transition across r²SCAN+rVV10's least direct gap, at the zone-boundary point k = (0.5, 0, 0), is forbidden or nearly so: its Kane energy 2|p|²/m is under 0.01 eV. No transition at that point up to 3.0 eV higher has a mean Kane energy of 1 eV.", "Some polarisation reaches 1 per μm at 2.37 eV, but from 2.64 to 3.20 eV none does, and only at 4.08 eV do they all. The first polarisation lies at 49° from b and the last nearly perpendicular to the ab plane, 62° apart. In between, the strongest absorption falls back to 0.00 per μm, at 2.76 eV.", "Up to 9 eV, the mean ε₂, smoothed by 0.1 eV, has 6 peaks, of which the lowest in energy and the most prominent are 1.0 at 2.5 eV, 4.1 at 3.5 eV, 3.5 at 6.0 eV and 0.98 at 7.5 eV.", "The mean index doesn't rise from 656 nm to 486, where it is 1.87 and 1.83, so it has no Abbe number.", "Sunlight (AM1.5G) offers 7.9 mA/cm² above the band gap of 2.37 eV, of which a film 500 nm thick on a mirror, with no reflection at its front, absorbs 4.0. With only the radiative loss of a perfect absorber with that gap, a film's efficiency would be 7.5%.", "A weaker band lies below the main absorption, and the onset at 1 per μm may be either's.", "The remaining notes are on the crystal's structure and ground state.", "In our tests on crystals of molecules, so narrow a gap in r²SCAN+rVV10 was typically 25 to 40% narrower than HSE06's, which may itself be too narrow."]}, "run_times": {"this_property": ["HSE06 single point with band energies (70 atoms, 18 k-points, bands at 7 k-points): 75 s on 32 vCPUs (Intel Xeon).", "r²SCAN+rVV10 single point with independent-particle optics (70 atoms, 36 k-points, 276 bands, k·p interpolation between the k-points): 90 s on 16 vCPUs (Intel Xeon).", "r²SCAN+rVV10 single point with independent-particle optics (70 atoms, 36 k-points, 1 k-point for the optics, 89 empty bands): 67 s on 16 vCPUs (Intel Xeon).", "Together these used 82 vCPU-minutes."]}}